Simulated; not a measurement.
{"formula": "PuRh2Si2", "space_group": "I4/mmm", "property": "plasma frequency and Fermi velocity", "method": {"name": "r²SCAN", "program": "The DFT code and BoltzTraP2 26.3.1", "known_error": "In our tests on 28 metals, its plasma frequencies missed the measured ones by 13% in the median and were mostly too high, most of all in the magnets Fe and FeSn, at 1.7 and 2.6 times the measured."}, "notes": ["BoltzTraP2 interpolated the bands from 765 irreducible k-points. The sums over the Fermi surface are at 300 K, without spin–orbit coupling. The plasma frequency is Drude's, unscreened. All electrons are taken to have one mean free path λ, which isn't calculated. Correlations that make electrons heavier are left out.", "In reality an actinide's 5f bands are much changed by spin–orbit coupling and by correlation, which are left out, so these figures are only a rough guide wherever those bands reach the Fermi level.", "These are the figures of the magnetic order that is given, and can change much with that order.", "The remaining notes are on the crystal's structure and ground state.", "A partly filled 5f shell has several states in r²SCAN, and a calculation can end in one that is up to 0.1 eV per atom above the lowest, with another gap and another ranking of the magnetic orders. In our tests, r²SCAN's volumes for metals with moments on plutonium ran from 6% too small to 10% too large.", "The ground state's moments on plutonium are the spins alone, without the orbital moments that spin–orbit coupling brings. The real moments on plutonium, and their order, may be quite different, and in many such metals they vanish.", "DFT can miss strong correlation in the 5f bands of plutonium, so the real states at the Fermi level may be quite different.", "r²SCAN can give a metal moments that are too large, or that the real one lacks, and can choose the wrong order."], "structure": {"cell": {"a": 4.041, "c": 10.152}, "sites": [["Pu", "2a", 0, 0, 0], ["Rh", "4d", 0, 0.5, 0.25], ["Si", "4e", 0, 0, 0.3762]], "relaxed_in": "r²SCAN", "starting_structure": "a calculated one from the Materials Project"}, "values": {"plasma_frequency_eV": 1.81, "rms_fermi_velocity_1e5_m_per_s": 1.94, "resistivity_times_mean_free_path_1e-16_ohm_m2": 33.3, "lowest_plasma_frequency_eV": 1.77, "highest_plasma_frequency_eV": 1.88, "resistivity_times_mean_free_path_along_best_axis_1e-16_ohm_m2": 31.5, "resistivity_times_mean_free_path_along_worst_axis_1e-16_ohm_m2": 37.4}, "ground_state": {"method": "r²SCAN", "program": "dft", "energy_above_hull_meV_per_atom": 0, "magnetic_order": "antiferromagnetic"}, "notes_on_the_results": {"notes": ["The plasma frequency is 1.77 eV in the ab plane and 1.88 along c, with a root mean square of 1.81.", "The resistivity times λ is 31.5 × 10⁻¹⁶ Ω m² in the ab plane and 37.4 along c, with a harmonic mean of 33.3."]}, "run_times": {"this_property": ["r²SCAN single point with band energies, 8 runs (10 atoms, 576 k-points, spin-polarised): from 33 s (bands at 382 k-points) to 49 s (bands at 315 k-points) on 16 vCPUs, summing to 5.4 min.", "BoltzTraP2, band interpolation and Boltzmann transport, 4 runs (10 atoms, 18 bands): from 4 s (56 irreducible k-points) to 10 s (765 irreducible k-points) on 4 vCPUs (AMD EPYC), summing to 25 s.", "Together these used 89 vCPU-minutes."]}}